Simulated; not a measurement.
{"formula": "YScZnAl", "space_group": "F-43m", "property": "optical response and colour of a metal", "method": {"name": "r²SCAN", "program": "dft", "known_error": "In our tests on 21 metals, its reflectance near 633 nm missed the measured one by 4 percentage points in the median, but by 19 to 28 in copper, TiN and AuAl₂, and in an earlier test by 38 in VN."}, "notes": ["The spectrum is that of independent particles, without local fields or spin–orbit coupling. The free electrons' damping isn't calculated, but taken as 0.1 eV. The transitions between bands are smeared by 0.1 eV, and their lifetimes, which would smooth peaks and dips, are left out.", "A reflectance is a flat surface's at normal incidence, and the colour is that of its mirror reflection in daylight. They and ε are means over polarisations. The film is free-standing and has that mean ε, and the sunlight is AM1.5G. The sphere is far smaller than the wavelength, and a value for a range is a mean over photon energy. The dip is the lowest clear local minimum from 390 to 750 nm, and its place is only rough.", "The lowest plasmon is taken as the first energy at which ε₁ rises through zero with an ε₂ under 2, or under 5 if that zero is sharp. The strongest peak of energy loss can lie far higher. Over 8 eV ε₁ often grazes zero, so the plasmon can be many eV wide, and another zero could have counted. Its energy hasn't been tested against measurement."], "values": {"unscreened_plasma_energy_of_free_electrons_eV": 3.44, "lowest_plasmon_eV": 13.54, "interband_onset_eV": null, "reflectance_percent": {"450 nm": 51, "550 nm": 55, "633 nm": 57, "650 nm": 57}, "permittivity_at_633_nm": {"ε1": 1.1, "ε2": 25}, "dip_in_reflectance": {"wavelength_nm": 470, "reflectance_percent": 50}, "interband_ε2": {"0.5 eV": 31, "0.75 eV": 6.4, "1 eV": 9.6, "1.25 eV": 23, "1.5 eV": 33, "2 eV": 24, "3 eV": 15, "5 eV": 6.3}, "colour_CIELAB": {"L*": 79, "a*": 1, "b*": 3, "C*": 4}, "sunlight_absorbed_by_an_opaque_piece_percent": 46, "daylight_through_a_10_nm_film_percent": 22, "absorption_of_a_small_sphere_in_water_um2_per_um3": {"400 to 700 nm": 14, "700 to 1350 nm": 3.2}, "mean_interband_ε2_from_800_to_2500_nm": 17}, "structure": {"cell": {"a": 6.954}, "sites": [["Y", "4a", 0, 0, 0], ["Sc", "4b", 0.5, 0.5, 0.5], ["Zn", "4c", 0.25, 0.25, 0.25], ["Al", "4d", 0.75, 0.75, 0.75]], "relaxed_in": "r²SCAN", "starting_structure": "a calculated one from the Alexandria database"}, "ground_state": {"method": "r²SCAN", "program": "dft", "energy_above_hull_meV_per_atom": 24, "magnetic_order": "none"}, "notes_on_the_results": {"notes": ["The mean ε₁ first rises through zero at 0.76 eV, but with an ε₂ of 8.9 that is too damped to count as a plasmon. The lowest zero that is sharp, or has little loss, is the plasmon at 13.54 eV.", "Up to 8 eV, the mean ε₂ of the transitions between bands has local peaks of 33 at 0.5 eV, 34 at 1.6 eV and 8.2 at 5.4 eV. It is already over 1 at 0.3 eV, the lowest energy that is looked at, so no onset is given. A clear window, in which it stays under 1 just above the plasmon, is looked for only where the plasmon lies under 5 eV.", "Between 0.5 and 5 eV, a small sphere of it in water absorbs with its most prominent peak at 4.66 eV, where its cross-section for each volume is 92 μm² per μm³ and ε is −2.3 + 5.2i. The sphere's plasmon needs ε₁ near −3.5 and a small ε₂."]}, "run_times": {"this_property": ["r²SCAN single point with independent-particle optics (4 atoms, 9×9×9 k-mesh, 55 bands, k·p interpolation between the k-points): 24 s on 4 vCPUs (AMD EPYC)."]}}